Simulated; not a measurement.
{"formula": "Bi2ZnF11", "space_group": "Ibam", "property": "plasma frequency and Fermi velocity", "method": {"name": "r²SCAN", "program": "The DFT code and BoltzTraP2 26.3.1", "known_error": "In our tests on 28 metals, its plasma frequencies missed the measured ones by 13% in the median and were mostly too high, most of all in the magnets Fe and FeSn, at 1.7 and 2.6 times the measured."}, "notes": ["BoltzTraP2 interpolated the bands from 4331 irreducible k-points. The sums over the Fermi surface are at 300 K, without spin–orbit coupling. The plasma frequency is Drude's, unscreened. All electrons are taken to have one mean free path λ, which isn't calculated. Correlations that make electrons heavier are left out."], "caution": "The crystal's structure or ground state is in some doubt; see the notes after the results.", "values": {"plasma_frequency_eV": 1.99, "rms_fermi_velocity_1e5_m_per_s": 4.16, "resistivity_times_mean_free_path_1e-16_ohm_m2": 53.9, "lowest_plasma_frequency_eV": 1.39, "highest_plasma_frequency_eV": 2.3, "resistivity_times_mean_free_path_along_best_axis_1e-16_ohm_m2": 40.1, "resistivity_times_mean_free_path_along_worst_axis_1e-16_ohm_m2": 113}, "structure": {"cell": {"a": 8.21, "b": 9.782, "c": 10.318}, "sites": [["Bi", "8j", 0.1228, 0.3045, 0], ["Zn", "4a", 0, 0, 0.25], ["F", "4d", 0.5, 0, 0], ["F", "8j", 0.1422, 0.7118, 0], ["F", "16k", 0.0764, 0.141, 0.1313], ["F", "16k", 0.2282, 0.4001, 0.1536]], "relaxed_in": "r²SCAN", "starting_structure": "a calculated one from the Alexandria database"}, "ground_state": {"method": "r²SCAN", "program": "dft", "energy_above_hull_meV_per_atom": 102, "magnetic_order": "none"}, "notes_on_the_results": {"notes": ["The plasma frequency is 2.30 eV along b, 2.16 along a and 1.39 along c, with a root mean square of 1.99. On their own k-mesh, these sums have 0.13 states per eV and atom at the Fermi level.", "The resistivity times λ is 40.1 × 10⁻¹⁶ Ω m² along b, 45.7 along a and 113 along c, with a harmonic mean of 53.9.", "The remaining notes are on the crystal's structure and ground state.", "The ground state's Fermi level lies about 1.5 eV above a gap of about 0.6 eV, with 2 electrons between them for every 28 atoms.", "By the formula's charges, its Bi has a partly filled s shell, so in the real crystal those ions may split into two valences and open a gap. In our tests BaBiO₃, SrBiO₃ and BiO₂ were metals with one Bi site, but had gaps in lower forms with two."]}, "run_times": {"this_property": ["r²SCAN single point with band energies, 19 runs (28 atoms, 108 k-points): from 15 s (bands at 38 k-points) to 82 s (bands at 320 k-points) on 16 vCPUs, summing to 18 min.", "BoltzTraP2, band interpolation and Boltzmann transport, 5 runs (28 atoms, 3 bands): from 2 s (38 irreducible k-points) to 10 s (1,530 irreducible k-points) on 4 vCPUs, summing to 19 s.", "BoltzTraP2, band interpolation and Boltzmann transport (28 atoms, 3 bands, 4,331 irreducible k-points): 59 s on 32 vCPUs (AMD EPYC).", "Together these used 5.3 vCPU-hours."]}}